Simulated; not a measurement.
{"formula": "PbS", "space_group": "Fm-3m", "property": "relaxed structure and ground state", "method": {"name": "RPBE", "program": "dft", "in_general": "The crystal is relaxed with density functional theory in a plane-wave PAW code, using RPBE, a GGA functional, with spin. DFT starts from a learned potential's guess (PET-MAD or PET-OMat) where that lies near the starting structure, and from the starting structure too where the guess goes far. A few collinear magnetic orders are tried wherever a moment survives, and the relaxation keeps the starting symmetry unless such an order lowers it. All this is at 0 K, for perfectly ordered crystals, without zero-point energy, spin–orbit coupling, a Hubbard U or long-range dispersion forces.", "caveats": ["Spin–orbit coupling, which is left out, may narrow or close this gap. In our tests on 186 insulators with lead, pooled over methods from PBE and r²SCAN to hybrids and G₀W₀, it took 0.3 eV off the gap in the median, and up to 1.4."]}, "values": {"volume_Å3_per_atom": 28.13, "density_g_per_cm3": 7.06, "formation_energy_eV_per_atom": -0.512, "band_gap_eV": 0.71, "least_direct_gap_eV": 0.71, "magnetic_order": "none"}, "structure": {"cell": {"a": 6.083}, "sites": [["Pb", "4a", 0, 0, 0], ["S", "4b", 0.5, 0.5, 0.5]], "relaxed_in": "RPBE", "starting_structure": "a measured one from the Crystallography Open Database", "before_relaxation": {"space_group": "Fm-3m", "cell": {"a": 5.93}, "sites": [["Pb", "4a", 0, 0, 0], ["S", "4b", 0.5, 0.5, 0.5]]}}, "measured": ["Measured at 250 K: a = 5.930 Å (Noda et al., Acta Crystallographica C, 1987; COD 9013402). The relaxed volume is 7.9% larger."], "notes_on_the_results": {"notes": ["Relaxed PbS: space group Fm-3m, 2 atoms in the primitive cell, 28.13 Å³ per atom, 7.06 g/cm³", "Neighbours: Pb has 6 S at 3.04 Å [PbS₆ octahedron]. S has 6 Pb at 3.04 Å.", "Formation energy: −0.512 eV per atom, from fcc Pb (space group Fm-3m) and orthorhombic S₈ (space group Fddd).", "Magnetism: no moments survive from a start with parallel spins.", "Band gap (RPBE): 0.71 eV, direct, at L. Spin–orbit coupling, which is left out, may narrow or close this gap. In our tests on 186 insulators with lead, pooled over methods from PBE and r²SCAN to hybrids and G₀W₀, it took 0.3 eV off the gap in the median, and up to 1.4."]}, "run_times": {"this_calculation": ["RPBE single point (2 atoms, 6×6×6 k-mesh, spin-polarised): 1 s on 4 vCPUs (Intel Xeon).", "RPBE relaxation, 2 runs (2 atoms): 4 s (7×7×7 k-mesh, 7 steps) and 7 s (9×9×9 k-mesh, 4 steps) on 4 vCPUs (Intel Xeon).", "RPBE single point with band energies, 2 runs (2 atoms, 7×7×7 k-mesh): 1 s (bands at 17 k-points) and 2 s (bands at 84 k-points) on 4 vCPUs (Intel Xeon).", "Together these used 60 vCPU-seconds."]}}